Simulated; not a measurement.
{"series": "Br on the dangling bonds in a stack of SiO₂ on Si(001)", "what_changes": "the site", "about": "These values are gathered from the members' own records, and the series may have further members that aren't given here. A pair of members is compared in the methods that have both. The methods disagree on it if two put it in opposite orders, each by more than any stated margin, and it's otherwise too close to tell if one is within that margin. Signs are counted likewise. A percentage is null where the mean size is within the margin. Agreement between methods doesn't show that they're right.", "quantities": [{"quantity": "the binding energy against the free atoms or radicals, in eV, with the Fermi level at mid-gap in Si", "methods_and_checks": ["Plane-wave PAW DFT, with waves that fade out about a cutoff of 510 eV and end at 561, the one k-point (¼, ¼, ¼) and 0.01 eV of Gaussian smearing. The meta-GGA r²SCAN and the screened hybrid HSE06 each relaxed all the atoms, at a fixed lattice. The learned potential PET-MAD proposed the forms. Each defect is in its lowest held charge, and a group such as OH is whole unless a note says otherwise. A layer's band edges are calculated apart, in the same functional on a k-mesh, and lined up by the potential at its inner atoms. They are the bulk material's, and lack a thin layer's confinement, though a monolayer's are those of the lone sheet. A crystal's have r²SCAN's shift from spin–orbit coupling, which nothing else has, and a glass's lie in the tails of its bands. Against 10 measured activation energies of H₂'s reaction with dangling bonds and of the H's loss, with zero-point terms, HSE06 was 0.35 eV off on average (16% of their size). That missed our marks, but beat predicting no change between like cases. The others' mean misses were: HISS 0.36 eV (17%), r²SCAN 0.39 eV (18%). At the Si and Ge of a channel, its barriers counted from H₂ in the gas were on average 0.33 eV too low (21%), and its energies to free an H atom 0.48 eV too high (18%). Some of the measured barriers count from H₂ dissolved in the oxide, which could move that first error by 0.1 eV (6%) either way. Those are all in Si, SiGe, SiC or SiO₂, and no other material's, passivant's or step's energy was checked. r²SCAN's anharmonic X–H stretches were on average 2.6% from 12 measured ones, some of them on free surfaces. That failed our check, as it did no better between like cases than predicting no change. Against 10 measured levels of dangling bonds at Si and SiC under SiO₂, HSE06 was 0.58 eV off on average (28% of the gap). That failed our check, as it did no better between like cases than predicting no change. On Si its +1/0 levels were on average 0.31 eV too low (28%), and its 0/−1 levels 0.13 eV too high (12%). On SiC those of a C adatom over a second-layer C, which may not be the measured centre, were 2.01 eV too high (62%). Against 46 measured levels of main-group defects in bulk crystals, placed in the middle of such stacks' channels, HSE06 gave a value for 43, and was 0.13 eV off on average (7% of the gap). That missed our marks, but beat predicting no change between like cases. Against 24 measured levels of transition metals placed likewise, HSE06 was 0.18 eV off on average (13% of the gap). That passed our check. Against 9 measured levels in insulators, which are less surely assigned, HSE06 gave a value for 7, and was 0.54 eV off on average (8% of the insulator's calculated gap), mostly too low. That missed our marks, but beat predicting no change between like cases. Against 36 measured valence offsets at insulators, HSE06 was 0.73 eV off on average (36% of their size), mostly too low. That missed our marks, but beat predicting no change between like cases. HSE06's isotropic hyperfine couplings were a median of 22% from 9 measured ones. That missed our marks, but beat predicting no change between like cases. For SiO₂ on Si(001), the HSE06 barrier for holes from Si into amorphous SiO₂, as a mean over its interfaces, is 0.74 eV (17%) under the median of 4 laboratories' measurements. For SiO₂ on Si(001), the HSE06 barrier for electrons from the valence edge of Si into amorphous SiO₂, as a mean over its interfaces, is 0.49 eV (12%) under the median of 2 laboratories' measurements."], "members": [{"member": "a dangling bond on Si, backed by three O, at H139, 3.1 Å into the amorphous SiO₂ from interface 1, Si(001) under SiO₂", "note": "The stack was built round an H atom at this site, so a larger passivant may have less room than one that was there as the insulator grew.", "HSE06": 4.25, "HISS": 4.29, "r²SCAN": 4.39}, {"member": "a dangling bond on Si, backed by three Si (a model of the Pb1 centre), at H136, 0.7 Å into the Si from interface 2, Si(001) under SiO₂", "note": "The stack was built round an H atom at this site, so a larger passivant may have less room than one that was there as the insulator grew.", "HSE06": 2.82, "HISS": 2.9, "r²SCAN": 2.98}], "agreement": {"margin": 0.05, "all methods": {"on_each_member's_sign": {"agree": 2, "disagree": 0}, "on_each_pair's_order": {"agree": 1, "disagree": 0}}, "HISS against HSE06": {"on_each_member's_sign": {"agree": 2, "disagree": 0}, "on_each_pair's_order": {"agree": 1, "disagree": 0}, "mean_difference": 0.06, "mean_absolute_difference_as_percent_of_the_mean_size": 1.7, "mean_absolute_difference_in_changes_between_members_as_percent_of_their_mean_size": 2.8}, "r²SCAN against HSE06": {"on_each_member's_sign": {"agree": 2, "disagree": 0}, "on_each_pair's_order": {"agree": 1, "disagree": 0}, "mean_difference": 0.15, "mean_absolute_difference_as_percent_of_the_mean_size": 4.2, "mean_absolute_difference_in_changes_between_members_as_percent_of_their_mean_size": 1.4}}}, {"quantity": "the energy that passivation takes up, in eV, with atoms exchanged with their elements and the Fermi level at mid-gap in Si", "methods_and_checks": ["Plane-wave PAW DFT, with waves that fade out about a cutoff of 510 eV and end at 561, the one k-point (¼, ¼, ¼) and 0.01 eV of Gaussian smearing. The meta-GGA r²SCAN and the screened hybrid HSE06 each relaxed all the atoms, at a fixed lattice. The learned potential PET-MAD proposed the forms. Each defect is in its lowest held charge, and a group such as OH is whole unless a note says otherwise. A layer's band edges are calculated apart, in the same functional on a k-mesh, and lined up by the potential at its inner atoms. They are the bulk material's, and lack a thin layer's confinement, though a monolayer's are those of the lone sheet. A crystal's have r²SCAN's shift from spin–orbit coupling, which nothing else has, and a glass's lie in the tails of its bands. Against 10 measured activation energies of H₂'s reaction with dangling bonds and of the H's loss, with zero-point terms, HSE06 was 0.35 eV off on average (16% of their size). That missed our marks, but beat predicting no change between like cases. The others' mean misses were: HISS 0.36 eV (17%), r²SCAN 0.39 eV (18%). At the Si and Ge of a channel, its barriers counted from H₂ in the gas were on average 0.33 eV too low (21%), and its energies to free an H atom 0.48 eV too high (18%). Some of the measured barriers count from H₂ dissolved in the oxide, which could move that first error by 0.1 eV (6%) either way. Those are all in Si, SiGe, SiC or SiO₂, and no other material's, passivant's or step's energy was checked. r²SCAN's anharmonic X–H stretches were on average 2.6% from 12 measured ones, some of them on free surfaces. That failed our check, as it did no better between like cases than predicting no change. Against 10 measured levels of dangling bonds at Si and SiC under SiO₂, HSE06 was 0.58 eV off on average (28% of the gap). That failed our check, as it did no better between like cases than predicting no change. On Si its +1/0 levels were on average 0.31 eV too low (28%), and its 0/−1 levels 0.13 eV too high (12%). On SiC those of a C adatom over a second-layer C, which may not be the measured centre, were 2.01 eV too high (62%). Against 46 measured levels of main-group defects in bulk crystals, placed in the middle of such stacks' channels, HSE06 gave a value for 43, and was 0.13 eV off on average (7% of the gap). That missed our marks, but beat predicting no change between like cases. Against 24 measured levels of transition metals placed likewise, HSE06 was 0.18 eV off on average (13% of the gap). That passed our check. Against 9 measured levels in insulators, which are less surely assigned, HSE06 gave a value for 7, and was 0.54 eV off on average (8% of the insulator's calculated gap), mostly too low. That missed our marks, but beat predicting no change between like cases. Against 36 measured valence offsets at insulators, HSE06 was 0.73 eV off on average (36% of their size), mostly too low. That missed our marks, but beat predicting no change between like cases. HSE06's isotropic hyperfine couplings were a median of 22% from 9 measured ones. That missed our marks, but beat predicting no change between like cases. For SiO₂ on Si(001), the HSE06 barrier for holes from Si into amorphous SiO₂, as a mean over its interfaces, is 0.74 eV (17%) under the median of 4 laboratories' measurements. For SiO₂ on Si(001), the HSE06 barrier for electrons from the valence edge of Si into amorphous SiO₂, as a mean over its interfaces, is 0.49 eV (12%) under the median of 2 laboratories' measurements."], "members": [{"member": "a dangling bond on Si, backed by three O, at H139, 3.1 Å into the amorphous SiO₂ from interface 1, Si(001) under SiO₂", "note": "The stack was built round an H atom at this site, so a larger passivant may have less room than one that was there as the insulator grew.", "HSE06": -3.12, "HISS": -3.23, "r²SCAN": -3.24}, {"member": "a dangling bond on Si, backed by three Si (a model of the Pb1 centre), at H136, 0.7 Å into the Si from interface 2, Si(001) under SiO₂", "note": "The stack was built round an H atom at this site, so a larger passivant may have less room than one that was there as the insulator grew.", "HSE06": -1.68, "HISS": -1.84, "r²SCAN": -1.83}], "agreement": {"margin": 0.05, "all methods": {"on_each_member's_sign": {"agree": 2, "disagree": 0}, "on_each_pair's_order": {"agree": 1, "disagree": 0}}, "HISS against HSE06": {"on_each_member's_sign": {"agree": 2, "disagree": 0}, "on_each_pair's_order": {"agree": 1, "disagree": 0}, "mean_difference": -0.135, "mean_absolute_difference_as_percent_of_the_mean_size": 5.6, "mean_absolute_difference_in_changes_between_members_as_percent_of_their_mean_size": 3.5}, "r²SCAN against HSE06": {"on_each_member's_sign": {"agree": 2, "disagree": 0}, "on_each_pair's_order": {"agree": 1, "disagree": 0}, "mean_difference": -0.135, "mean_absolute_difference_as_percent_of_the_mean_size": 5.6, "mean_absolute_difference_in_changes_between_members_as_percent_of_their_mean_size": 2.1}}}]}